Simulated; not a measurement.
{"formula": "KTaSe3", "space_group": "P6_3mc", "property": "relaxed structure and formation energy", "method": {"name": "r²SCAN+rVV10", "program": "dft"}, "notes": ["A learned potential took the relaxation's first steps, and DFT finished it. No distortion of lower symmetry was looked for, except any that an order of spins or orbitals brings, so the crystal may be unstable against one.", "The values with spin–orbit coupling rest on a further run, with no atom moved. All the others leave it out.", "The hull is built from a list of measured and predicted phases of these elements, in the same method. Most of those were relaxed by a learned potential and then loosely by DFT, which in a few left the potential's cell as it was.", "In our tests the cohesive energies of 22 transition metals missed by 0.4 eV per atom on average, and a compound carries its elements' errors in proportion.", "The formation energy is relative to bcc K, bcc Ta and trigonal Se."], "caution": "Some of these results are doubtful; see the notes after them.", "structure": {"cell": {"a": 7.238, "c": 6.094}, "sites": [["K", "2b", "1/3", "2/3", 0], ["Ta", "2a", 0, 0, 0.201], ["Se", "6c", 0.167, 0.833, 0.4899]], "relaxed_in": "r²SCAN+rVV10", "before_relaxation": {"source": "a calculated one, made by putting other elements into a structure from the Materials Project or the Crystallography Open Database and relaxing it with the learned potential PET-OMat", "space_group": "P6_3mc", "cell": {"a": 7.434, "c": 6.186}, "sites": [["K", "2b", "1/3", "2/3", 0], ["Ta", "2a", 0, 0, 0.1877], ["Se", "6c", 0.1636, 0.8364, 0.4825]]}}, "values": {"formation_energy_eV_per_atom": -1.077, "energy_above_hull_meV_per_atom": 21, "cohesive_energy_eV_per_atom": 4.55, "band_gap_eV": 0.0, "states_at_fermi_level_per_eV_per_atom": 0.12, "unenhanced_sommerfeld_coefficient_mJ_per_K2_per_mol_of_atoms": 0.28, "density_g_per_cm3": 5.49, "volume_Å3_per_atom": 27.65, "magnetic_order": "none", "formation_energy_with_spin_orbit_eV_per_atom": -1.079, "band_gap_with_spin_orbit_eV": 0.0, "states_at_fermi_level_with_spin_orbit_per_eV_per_atom": 0.11, "dimensions_of_bonding": 3, "is_polar": true, "nearest_neighbours_Å": {"Ta–Se": 2.46, "K–Se": 3.62}, "neighbours": {"K": "12 Se (6 at 3.62, 3 at 3.64 and 3 at 3.74 Å) [KSe₁₂ anticuboctahedron]", "Ta": "6 Se (3 at 2.46 and 3 at 2.74 Å) and 2 Ta at 3.05 Å [TaSe₆ octahedron, uneven bonds, angles 83 to 95°]", "Se": "2 Ta at 2.46 and 2.74 Å (72° apart) and 4 K (2 at 3.62, 1 at 3.64 and 1 at 3.74 Å)"}, "lowest_mixture_of_other_formulas": [{"formula": "K3TaSe4", "space_group": "Cmc2_1", "share_of_atoms": 0.533, "formation_energy_eV_per_atom": -1.31, "structure_is_from": "our own calculations"}, {"formula": "TaSe3", "space_group": "P2_1/m", "share_of_atoms": 0.267, "formation_energy_eV_per_atom": -0.762, "structure_is_from": "the Materials Project"}, {"formula": "TaSe2", "space_group": "P6_3/mmc", "share_of_atoms": 0.2, "formation_energy_eV_per_atom": -0.938, "structure_is_from": "the Materials Project"}], "energy_above_that_mixture_meV_per_atom": 12}, "notes_on_the_results": {"notes": ["The states at the Fermi level are averaged over about 0.1 eV. Its bands overlap so little that this average may be what gives it most of them, so they and the Sommerfeld coefficient are only rough.", "Through its 6 Se, Ta shares faces with 2 Ta. That count leaves out K.", "The crystal lies 21 meV per atom above another structure of this formula, one from our own calculations in space group Pnma. That structure has a formation energy of −1.098 eV per atom and 26.0 Å³ per atom, and is listed with 20 atoms in its primitive cell. On its own mesh of k-points, that structure's gap is 0.6 eV in r²SCAN+rVV10 (a full calculation, which looks between those k-points, may find it up to 1 eV narrower, or closed).", "No lower state came from starting with parallel spins.", "Any gap is under 0.05 eV, as the valence and conduction bands touch or nearly do.", "With spin–orbit coupling any gap is at most 0.04 eV.", "Its bands, in r²SCAN+rVV10, touch or overlap only slightly, and that functional can close a real gap."], "on_the_method": {"known_error": "On compounds with a large volume per atom in our tests, it missed measured formation enthalpies by 0.06 eV per atom and volumes by 1.7% on average. Its competing phases and elements may have used any of our builds. Put on one zero, their energies agreed within 0.13 meV per atom in nine of ten, but about one magnetic run in fifty ended in another state."}}, "run_times": {"relaxation_and_ground_state": ["r²SCAN+rVV10 single point, 5 runs (10 atoms): from 11 s (4×4×4 k-mesh, spin-polarised) to 50 s (150 k-points, spin-polarised, light settings) on 4 vCPUs, summing to 2.0 min.", "r²SCAN+rVV10 relaxation (10 atoms, 150 k-points, 6 steps): 37 s on 4 vCPUs (Intel Xeon Platinum 8488C).", "r²SCAN+rVV10 single point with band energies, 3 runs (10 atoms, 252 k-points): from 20 s (bands at 42 k-points) to 53 s (bands at 94 k-points) on 4 vCPUs, summing to 97 s.", "r²SCAN+rVV10 single point with band energies (10 atoms, 252 k-points, bands at 236 k-points): 18 s on 16 vCPUs (AMD EPYC).", "r²SCAN+rVV10 single point with density of states (10 atoms, 80 k-points, 640-point k-mesh for the density of states): 37 s on 4 vCPUs (Intel Xeon Platinum 8488C).", "r²SCAN+rVV10+SOC single point with density of states (10 atoms, 80 k-points, 640-point k-mesh for the density of states): 7 s on one H100 GPU.", "r²SCAN+rVV10+SOC single point with band energies (10 atoms, 80 k-points, bands at 12 k-points): 40 s on 16 vCPUs (Intel Xeon).", "Together these used 35 vCPU-minutes and 7 s of an H100."]}}